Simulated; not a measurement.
{"formula": "KAcSnS3", "space_group": "P2_1/m", "property": "relaxed structure and formation energy", "method": {"name": "r²SCAN+rVV10", "program": "dft", "known_error": "On compounds with a large volume per atom in our tests, it missed measured formation enthalpies by 0.06 eV per atom and volumes by 1.7% on average."}, "notes": ["A learned potential took the relaxation's first steps, and DFT finished it. No distortion of lower symmetry was looked for, except any that an order of spins or orbitals brings, so the crystal may be unstable against one.", "The values with spin–orbit coupling rest on a further run, with no atom moved. All the others leave it out.", "The hull is built from a list of measured and predicted phases of these elements, in the same method. Most of those were relaxed by a learned potential and then loosely by DFT, which in a few left the potential's cell as it was.", "A label such as S1 counts that element's sites, in the structure's order.", "The formation energy is relative to bcc K, fcc Ac, grey Sn and orthorhombic S₈.", "Our list of phases has no other structure of this formula, so none was compared.", "Actinium has no stable isotope, so this crystal is radioactive.", "The gap in r²SCAN+rVV10 is typically 20 to 30% too narrow, by our tests."], "structure": {"cell": {"a": 8.091, "b": 4.221, "c": 11.571, "beta": 102.25}, "sites": [["K", "2e", 0.2475, 0.25, 0.2729], ["Ac", "2e", 0.6698, 0.25, 0.1447], ["Sn", "2e", 0.151, 0.25, 0.5639], ["S", "2e", 0.0691, 0.25, 0.7636], ["S", "2e", 0.5912, 0.25, 0.8842], ["S", "2e", 0.6468, 0.25, 0.4002]], "relaxed_in": "r²SCAN+rVV10", "before_relaxation": {"source": "a calculated one from the Alexandria database", "space_group": "P2_1/m", "cell": {"a": 8.195, "b": 4.262, "c": 12.087, "beta": 103.73}, "sites": [["K", "2e", 0.2388, 0.25, 0.2581], ["Ac", "2e", 0.6644, 0.25, 0.1438], ["Sn", "2e", 0.1564, 0.25, 0.5712], ["S", "2e", 0.0763, 0.25, 0.7647], ["S", "2e", 0.5936, 0.25, 0.8921], ["S", "2e", 0.6415, 0.25, 0.3876]]}}, "values": {"formation_energy_eV_per_atom": -1.556, "energy_above_hull_meV_per_atom": 84, "cohesive_energy_eV_per_atom": 4.47, "band_gap_eV": 1.42, "gap_is_direct": false, "least_direct_gap_eV": 1.49, "density_g_per_cm3": 4.14, "volume_Å3_per_atom": 32.18, "magnetic_order": "none", "formation_energy_with_spin_orbit_eV_per_atom": -1.551, "band_gap_with_spin_orbit_eV": 1.4, "least_direct_gap_with_spin_orbit_eV": 1.47, "dimensions_of_bonding": 3, "is_polar": false, "nearest_neighbours_Å": {"Sn–S": 2.53, "Ac–S": 2.95, "K–S": 3.24}, "neighbours": {"K": "5 S (2 at 3.24, 1 at 3.25 and 2 at 3.28 Å)", "Ac": "6 S (3 at 2.95, 1 at 3.00 and 2 at 3.02 Å) [AcS₆ octahedron, angles 81 to 110°]", "Sn": "3 S (1 at 2.53 and 2 at 2.65 Å) [SnS₃ trigonal pyramid]", "S1": "1 Sn at 2.53 Å, 2 Ac at 3.02 Å and 2 K at 3.28 Å", "S2": "3 Ac at 2.95 Å and 2 K at 3.24 Å", "S3": "2 Sn at 2.65 Å (106° apart), 1 Ac at 3.00 Å and 1 K at 3.25 Å"}, "shortest_distances_of_other_pairs_Å": {"Sn–Sn": 3.33, "K–Sn": 3.61, "Ac–Sn": 3.98}, "lowest_mixture_of_other_formulas": [{"formula": "KAc5S8", "space_group": "I-4", "share_of_atoms": 0.467, "formation_energy_eV_per_atom": -2.478, "structure_is_from": "OQMD"}, {"formula": "K3SnS3", "space_group": "P2_1/c", "share_of_atoms": 0.311, "formation_energy_eV_per_atom": -1.217, "structure_is_by_analogy": true}, {"formula": "SnS", "space_group": "Pnma", "share_of_atoms": 0.2, "formation_energy_eV_per_atom": -0.522, "structure_is_from": "the Materials Project"}, {"formula": "Sn", "share_of_atoms": 0.022}], "energy_above_that_mixture_meV_per_atom": 84}, "notes_on_the_results": {"notes": ["Through its 6 S, Ac shares edges with 4 Ac and 2 Sn. Through its 3 S, Sn shares edges with 2 Ac, and corners with 2 Sn (Sn–S–Sn 106°). That count leaves out K.", "The strongest bonds, judged by their lengths, form a three-dimensional network only if contacts that aren't among the listed neighbours are counted too, of which the shortest is K–Sn at 3.61 Å.", "No moments survive from a start with parallel spins.", "The band gap is indirect, from a point near k = (0.15, 0.12, −0.14) to Γ. At their nearest, the two edges' k-points lie 0.22 Å⁻¹ apart. The least direct gap lies at Γ. Here k is in the reciprocal axes of the conventional cell."]}, "run_times": {"relaxation_and_ground_state": ["The learned potential PET-MAD, first guess at the structure, which DFT may not use (12 atoms): 12 s on 4 vCPUs (AMD EPYC).", "r²SCAN+rVV10 single point, 2 runs (12 atoms): 43 s (18 k-points) and 1.8 min (24 k-points, spin-polarised) on 4 vCPUs (Intel Xeon).", "r²SCAN+rVV10 single point (12 atoms, 100 k-points): 29 s on 16 vCPUs (Intel Xeon).", "r²SCAN+rVV10 relaxation (12 atoms, 24 k-points, 9 steps): 90 s on 16 vCPUs (Intel Xeon).", "r²SCAN+rVV10 single point with band energies, 2 runs (12 atoms, 24 k-points): 15 s (bands at 35 k-points) and 32 s (bands at 72 k-points) on 16 vCPUs (Intel Xeon).", "r²SCAN+rVV10 single point with band energies (12 atoms, 24 k-points, bands at 15 k-points): 70 s on 4 vCPUs (Intel Xeon).", "r²SCAN+rVV10+SOC single point with band energies (12 atoms, 18 k-points, bands at 15 k-points): 86 s on 16 vCPUs (Intel Xeon).", "Together these used 83 vCPU-minutes."]}}